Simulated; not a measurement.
{"formula": "Cs2DyPu2S6", "space_group": "C2/m", "property": "band gap", "method": {"name": "HSE06, without phonons or spin–orbit coupling", "program": "our DFT code", "known_error": "We have no test on such magnets, and in our tests on four magnetic dioxides of actinides HSE06 missed the measured gap by 0.3 eV on average."}, "notes": ["The least direct gap is taken within one spin.", "Real 4f levels can lie within the gap, and absorb light below it.", "HSE06 with spin–orbit coupling isn't set up here for magnets.", "Spin–orbit coupling, which is left out, splits a partly filled f shell, and may change this gap markedly.", "Coordinates of k are in the reciprocal axes of the conventional cell.", "The remaining notes are on the crystal's structure and ground state.", "Dy is calculated as trivalent, with its 4f electrons held in the core, so their moment and levels are left out. Its PAW file is pslibrary's, regenerated with an added f projector that was set by agreement with VASP.", "A partly filled 5f shell has several states in r²SCAN, and a calculation can end in one that is up to 0.1 eV per atom above the lowest, with another gap and another ranking of the magnetic orders.", "The ground state's values with spin–orbit coupling are our DFT code's without it, plus the changes that VASP finds in r²SCAN, since our DFT code can't add it with our PAW files that hold 4f electrons in the core.", "r²SCAN+rVV10 can give a metal moments that are too large, or that the real one lacks, and can choose the wrong order."], "caution": "The crystal's structure or ground state is in some doubt; see the notes after the results.", "structure": {"cell": {"a": 7.065, "b": 12.021, "c": 8.444, "beta": 105.3}, "sites": [["Cs", "4g", 0, 0.1675, 0], ["Dy", "2c", 0, 0, 0.5], ["Pu", "4h", 0, 0.3347, 0.5], ["S", "4i", 0.2695, 0, 0.3194], ["S", "8j", 0.2252, 0.1679, 0.6769]], "relaxed_in": "r²SCAN+rVV10", "starting_structure": "a calculated one from the Alexandria database"}, "values": {"band_gap_eV": 0.43, "gap_type": "indirect", "valence_top_at": "zone-boundary point k = (0, 1, 0.5)", "conduction_bottom_at": "zone-boundary point k = (0.5, 0.5, 0)", "least_direct_gap_eV": 0.48, "least_direct_gap_at": "zone-boundary point k = (0.5, 0.5, 0)", "band_gap_with_spin_orbit_eV": null}, "ground_state": {"method": "r²SCAN+rVV10", "program": "our DFT code", "energy_above_hull_meV_per_atom": 3, "band_gap_eV": 0.0, "band_gap_with_spin_orbit_eV": 0.0, "magnetic_order_without_4f_moments": "ferromagnetic", "kind_of_order_is_decided_in_this_method": false}, "notes_on_the_results": {"notes": ["Both edges belong to the majority spin.", "HSE06 was started in more than one way, since it can stay in whichever state of an open shell it begins with.", "The run that is given began from a filling of the orbitals that a search in PBEsol+U had found, with a U on the d or f orbitals in its semilocal first stage alone.", "It ends 0.9 meV per atom below the state that HSE06 reaches from r²SCAN+rVV10's moments alone, on the same structure.", "Another state of the electrons lies only 0.9 meV per atom above this one in HSE06, and has no gap, so the result hangs on a very small difference in energy.", "The remaining notes are on the crystal's structure and ground state.", "The ground state's moments on plutonium are the spins alone, without the orbital moments that spin–orbit coupling brings. The real moments on plutonium, and their order, may be quite different, or they may vanish.", "The magnetic order is undecided, since the lowest states are too close to rank with confidence.", "The ground state's Fermi level lies about 0.1 eV above a gap of about 0.5 eV, with 1 electron between them for every 11 atoms. r²SCAN puts the filled 5f levels of plutonium too high and the empty ones too low, which can close a gap, and then makes its magnetic order unreliable."]}, "run_times": {"this_property": ["Our DFT code, HSE06 single point with band energies, 2 runs (11 atoms, 48 k-points, bands at 8 k-points, spin-polarised): 12 to 48 min each on 16 vCPUs (Intel Xeon).", "Our DFT code, HSE06 single point with band energies (11 atoms, 48 k-points, bands at 8 k-points, spin-polarised): 7.3 min on 32 vCPUs (Intel Xeon).", "Our DFT code, PBEsol+U single point, 3 runs (11 atoms, 8 k-points, spin-polarised): 9 to 20 s each on 4 vCPUs (Intel Xeon), summing to 45 s.", "Our DFT code, PBEsol+U search for the lowest filling of the orbitals (11 atoms, 8 k-points, spin-polarised, light settings): 19 s on 4 vCPUs (Intel Xeon).", "Our DFT code, HSE06 single point with band energies, with its SCF unconverged, 4 runs (11 atoms, 48 k-points, bands at 8 k-points, spin-polarised): 90 s to 2.4 min each on 32 vCPUs (Intel Xeon), summing to 7.8 min.", "Together these used 24 vCPU-hours."]}}